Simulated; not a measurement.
{"material": "amorphous SiO₂/largely crystalline HfO₂ with an oxide layer of 75% Sn and 25% Mo", "family": "dipole layers between amorphous silica and largely crystalline hafnia", "design": {"dopant": "Sn", "codopant": "Mo", "share": 25}, "added_cations_1e14_per_cm2": {"Mo": 1.81, "Sn": 5.44}, "method": "Learned potentials made this structure. NEP89 quenched the two films, and PET-MAD relaxed them, and then, with every mass set to 25 u, melted the middle of the stack at 5000 K, held it at 3200 K for 4.5 ps, cooled it to 1400 K in 9 ps and then to 100 K, and relaxed it. r²SCAN at 500 eV (PAW, Γ point, dipole correction) then relaxed it for up to 12 steps, towards 0.12 eV/Å. Atoms tagged 0 stayed where the potentials put them, and those tagged 2 moved as one body. The undoped stacks' and crystalline oxides' values were calculated beforehand in the DFT code, with the same PAW files. A threshold shift is the vacuum step of a blank, which is the same stack with a layer of HfO₂, less this stack's.", "check_against_measurements": "This method missed its check: for six elements, differences between mean shifts were 0.32 V off, where 0.25 was allowed and predicting no change gives 0.44. That supports a large change's direction, and not its size. The other quantities are unchecked. No measured shift was compared for Mo. No measured shift was compared for Sn.", "limits": "There is no silicon channel, gate metal or fixed charge, and the layer was put at the interface by hand. The potentials have no explicit long-range electrostatics. PET-MAD's energies favour large dipoles more than r²SCAN's do, so it probably exaggerates differences between layers. The slab's free faces can set its gap. The melt's height is fixed by an assumed volume for each oxide, which the added thickness mostly repeats.", "note": "This is one small glass. Its step scatters from glass to glass by 0.6 to 1.2 V, depending on the layer, so only the mean of many is a prediction. A state's shares are as the DFT code divides it among the atoms, and another division would give other shares.", "zero_of_the_shifts": "The blank only adds HfO₂ to HfO₂, which should shift nothing, yet its vacuum step lies 0.26 ± 0.05 V from that of the stack with no layer, for an unknown cause. So the zero of these shifts is unsure by about that much, and those from the blank were mostly more negative than the measured ones. This layer's mean shift is negative from the blank and positive from the stack with no layer, so the calculation doesn't show which way it moves a threshold.", "threshold_shift_of_all_cells_V": {"mean": -0.128, "standard_error": 0.074, "cells": 120, "mean_from_the_stack_with_no_layer": 0.146}, "left_out_of_the_mean_because": "the gap was under 0.2 eV", "r2SCAN": {"vacuum_step_hafnia_less_silica_eV": -0.017, "slab_gap_eV": 0.024, "highest_filled_state_shares": {"Si": 0.0, "O": 0.95, "Hf": 0.03, "Sn": 0.01, "Mo": 0.0}, "lowest_empty_state_shares": {"Si": 0.03, "O": 0.53, "Hf": 0.0, "Sn": 0.41, "Mo": 0.03}, "threshold_shift_V": -1.25, "largest_force_left_eV_per_angstrom": 0.138, "dopants": {"Mo": {"effective_coordination_number": 3.94, "oxygen_bond_angstrom": 1.786, "share_of_its_oxygens_on_Si": 0.25, "share_of_its_oxygens_on_Hf": 0.38}, "Sn": {"effective_coordination_number": 4.36, "oxygen_bond_angstrom": 1.987, "share_of_its_oxygens_on_Si": 0.32, "share_of_its_oxygens_on_Hf": 0.6}}, "Si_O_Si_bridges": 40, "oxygens_on_one_Si": 16, "O_O_bonds": 0}, "structure_from_the_learned_potentials": {"cell_angstrom": [10.5, 10.5, 30.0], "elements": "Si O Si O O O O O O Si O O Si O O O Si O O O Si O O O Si O O O O O Si O Si Si Si Si Si Si O O O O O Si Si O O O Si O O Si O Si Si O O Si O Si O O O O Si O O O O O Si O O O O Hf O O O O Hf O O Hf O Hf Hf O O O O O Hf O Hf O Hf O Hf Hf Hf O Hf O Hf O Hf O Hf O O Hf O O Hf O Hf O O O O O O Hf Hf Hf Hf O O O O Hf O O O O O O O O O Hf O O O O O O Sn O O O Sn O O Sn O O Mo O Sn Sn O Sn O Mo O O O O", "tags": "11010110011110111000000011111010111100011100100100101001100110111001000112222112122212121111211211121212221122211211221112111221122222221111221211111111111111111111111111", "positions_angstrom": [[7.35, 2.556, 15.459], [8.172, 3.594, 14.479], [9.562, 9.841, 6.627], [1.299, 8.294, 14.531], [8.583, 8.67, 6.019], [2.047, 1.834, 12.143], [4.169, 3.501, 12.049], [3.155, 3.699, 8.182], [9.185, 4.072, 5.923], [5.68, 3.602, 11.604], [2.667, 0.551, 9.914], [10.084, 6.357, 15.549], [7.886, 7.934, 9.817], [2.905, 9.26, 7.915], [4.08, 8.861, 10.193], [6.33, 5.076, 11.871], [2.75, 9.481, 9.532], [1.441, 1.63, 7.618], [7.373, 2.01, 6.102], [2.531, 6.176, 7.632], [7.741, 3.559, 6.554], [5.068, 5.57, 7.912], [2.299, 7.861, 5.692], [6.284, 1.317, 8.374], [1.519, 1.423, 10.676], [1.273, 2.811, 9.883], [9.27, 8.763, 10.057], [6.513, 2.449, 12.384], [7.754, 1.625, 10.366], [8.574, 0.166, 7.644], [6.95, 1.034, 11.688], [7.752, 3.458, 8.209], [5.304, 9.125, 11.23], [6.948, 2.493, 9.256], [7.846, 5.722, 11.829], [9.292, 3.551, 13.325], [7.122, 0.737, 7.117], [2.515, 6.272, 6.015], [0.587, 4.054, 7.638], [0.177, 0.511, 10.645], [8.923, 4.551, 12.109], [3.438, 5.623, 10.008], [2.121, 0.061, 5.714], [1.067, 1.28, 6.049], [4.165, 10.437, 17.238], [4.037, 5.784, 5.538], [10.129, 0.573, 5.715], [1.41, 8.77, 10.211], [3.575, 5.255, 8.467], [0.416, 9.106, 7.139], [8.14, 6.421, 10.387], [7.108, 8.424, 6.718], [7.687, 2.972, 16.961], [5.492, 5.781, 6.352], [1.964, 9.177, 6.589], [6.677, 8.52, 10.665], [5.549, 0.229, 11.349], [1.657, 3.068, 8.354], [7.347, 8.009, 8.278], [2.684, 3.244, 12.671], [1.823, 4.5, 12.178], [6.373, 9.893, 6.559], [7.746, 6.784, 13.065], [5.818, 3.364, 10.001], [0.022, 9.404, 10.871], [0.985, 2.749, 5.34], [1.237, 5.369, 5.467], [9.64, 2.095, 12.824], [6.233, 7.219, 6.086], [6.572, 4.59, 6.026], [0.334, 4.105, 6.037], [4.737, 5.596, 14.246], [0.16, 4.046, 14.135], [2.378, 8.227, 22.84], [0.615, 3.294, 24.655], [4.127, 7.113, 23.126], [5.873, 5.707, 22.64], [0.64, 1.442, 20.882], [0.542, 4.235, 20.738], [7.632, 0.487, 24.591], [4.376, 3.103, 18.903], [4.123, 3.298, 24.653], [0.622, 0.485, 24.597], [4.121, 1.862, 23.128], [0.734, 8.72, 17.314], [0.627, 7.111, 23.133], [9.389, 5.468, 20.513], [7.619, 3.296, 24.65], [4.065, 6.836, 21.044], [6.213, 8.15, 15.322], [0.617, 6.779, 20.992], [2.388, 6.598, 19.018], [9.37, 4.446, 24.228], [7.981, 9.033, 17.588], [5.937, 5.596, 20.441], [2.366, 0.45, 22.643], [7.204, 9.664, 15.984], [3.057, 0.257, 16.103], [7.646, 3.143, 18.939], [2.369, 4.445, 24.228], [2.512, 0.542, 20.192], [5.871, 2.978, 22.833], [9.199, 0.432, 20.52], [4.12, 5.737, 24.594], [0.617, 1.86, 23.126], [4.134, 8.546, 24.654], [5.815, 0.579, 20.547], [0.602, 3.757, 17.025], [5.872, 4.447, 24.222], [7.627, 8.546, 24.652], [5.878, 8.23, 22.831], [0.638, 7.893, 19.09], [2.37, 3.431, 19.338], [9.37, 5.706, 22.647], [2.36, 5.241, 20.551], [6.049, 1.867, 19.05], [9.38, 9.698, 24.224], [9.381, 8.228, 22.839], [7.884, 1.008, 15.126], [4.254, 4.419, 20.556], [9.408, 4.205, 18.88], [0.632, 8.543, 24.66], [4.072, 1.732, 20.994], [0.429, 2.875, 19.093], [9.454, 0.34, 13.719], [7.623, 1.862, 23.122], [5.88, 9.695, 24.223], [7.352, 9.804, 20.289], [7.621, 4.416, 20.686], [5.875, 0.454, 22.64], [7.618, 5.739, 24.6], [7.627, 7.113, 23.127], [4.124, 0.487, 24.596], [2.368, 2.974, 22.843], [9.376, 0.453, 22.636], [2.364, 5.702, 22.644], [1.243, 1.024, 18.437], [9.344, 6.793, 18.928], [4.383, 9.697, 20.518], [3.807, 0.921, 18.541], [0.621, 5.735, 24.605], [2.379, 9.696, 24.228], [7.617, 1.686, 21.078], [9.369, 2.98, 22.834], [5.898, 7.271, 19.197], [6.0, 4.428, 18.757], [9.186, 1.662, 18.983], [2.869, 3.119, 14.268], [7.828, 8.131, 19.319], [5.66, 0.171, 16.71], [2.052, 9.144, 19.88], [5.798, 2.712, 15.087], [4.318, 3.965, 15.274], [2.248, 5.428, 15.518], [10.356, 9.328, 12.505], [2.523, 6.323, 11.697], [7.722, 6.933, 21.01], [8.944, 8.972, 14.695], [10.266, 7.724, 14.135], [4.944, 8.294, 12.573], [3.921, 8.061, 19.451], [5.905, 7.068, 13.782], [9.769, 9.158, 19.898], [1.216, 0.001, 16.704], [7.816, 0.044, 12.556], [0.657, 4.858, 15.662], [3.955, 8.89, 17.683], [3.908, 3.706, 17.12], [0.178, 0.676, 15.242], [0.014, 6.74, 12.736]]}, "structure_after_r2SCAN": {"cell_angstrom": [10.5, 10.5, 30.0], "elements": "Si O Si O O O O O O Si O O Si O O O Si O O O Si O O O Si O O O O O Si O Si Si Si Si Si Si O O O O O Si Si O O O Si O O Si O Si Si O O Si O Si O O O O Si O O O O O Si O O O O Hf O O O O Hf O O Hf O Hf Hf O O O O O Hf O Hf O Hf O Hf Hf Hf O Hf O Hf O Hf O Hf O O Hf O O Hf O Hf O O O O O O Hf Hf Hf Hf O O O O Hf O O O O O O O O O Hf O O O O O O Sn O O O Sn O O Sn O O Mo O Sn Sn O Sn O Mo O O O O", "tags": "11010110011110111000000011111010111100011100100100101001100110111001000112222112122212121111211211121212221122211211221112111221122222221111221211111111111111111111111111", "positions_angstrom": [[7.549, 2.891, 15.501], [8.28, 3.87, 14.394], [9.562, 9.841, 6.627], [1.59, 8.846, 14.648], [8.583, 8.67, 6.019], [2.226, 1.915, 12.148], [4.254, 3.744, 11.982], [3.155, 3.699, 8.182], [9.185, 4.072, 5.923], [5.788, 3.687, 11.584], [2.757, 0.601, 9.913], [10.427, 6.754, 15.391], [7.961, 8.031, 9.79], [2.905, 9.26, 7.915], [4.17, 8.912, 10.126], [6.542, 5.104, 11.789], [2.821, 9.533, 9.516], [1.441, 1.63, 7.618], [7.373, 2.01, 6.102], [2.531, 6.176, 7.632], [7.741, 3.559, 6.554], [5.068, 5.57, 7.912], [2.299, 7.861, 5.692], [6.284, 1.317, 8.374], [1.645, 1.497, 10.702], [1.347, 2.87, 9.907], [9.344, 8.885, 10.038], [6.51, 2.505, 12.407], [7.744, 1.625, 10.39], [8.574, 0.166, 7.644], [6.98, 1.083, 11.761], [7.752, 3.458, 8.209], [5.355, 9.147, 11.21], [6.957, 2.485, 9.258], [7.98, 5.862, 11.799], [9.482, 3.811, 13.338], [7.122, 0.737, 7.117], [2.515, 6.272, 6.015], [0.587, 4.054, 7.638], [0.292, 0.601, 10.647], [9.205, 4.861, 12.137], [3.384, 5.727, 10.012], [2.121, 0.061, 5.714], [1.067, 1.28, 6.049], [4.343, 10.904, 17.286], [4.037, 5.784, 5.538], [10.129, 0.573, 5.715], [1.511, 8.811, 10.275], [3.575, 5.255, 8.467], [0.416, 9.106, 7.139], [8.268, 6.534, 10.345], [7.108, 8.424, 6.718], [7.934, 3.382, 16.956], [5.492, 5.781, 6.352], [1.964, 9.177, 6.589], [6.778, 8.628, 10.678], [5.594, 0.228, 11.48], [1.657, 3.068, 8.354], [7.347, 8.009, 8.278], [2.87, 3.312, 12.706], [1.892, 4.534, 12.242], [6.373, 9.893, 6.559], [7.846, 6.974, 12.979], [5.836, 3.376, 9.989], [0.1, 9.502, 10.858], [0.985, 2.749, 5.34], [1.237, 5.369, 5.467], [9.801, 2.358, 12.78], [6.233, 7.219, 6.086], [6.572, 4.59, 6.026], [0.334, 4.105, 6.037], [5.012, 5.728, 14.2], [0.306, 4.236, 14.235], [2.622, 8.741, 22.876], [0.859, 3.808, 24.691], [4.371, 7.628, 23.163], [6.117, 6.221, 22.677], [0.875, 1.938, 20.914], [0.771, 4.728, 20.828], [7.875, 1.001, 24.628], [4.6, 3.595, 18.987], [4.367, 3.812, 24.69], [0.866, 0.999, 24.634], [4.365, 2.377, 23.165], [0.943, 9.199, 17.326], [0.871, 7.625, 23.17], [9.626, 5.96, 20.563], [7.863, 3.811, 24.687], [4.302, 7.34, 21.073], [6.372, 8.583, 15.142], [0.862, 7.281, 21.005], [2.632, 7.089, 19.044], [9.614, 4.96, 24.264], [8.151, 9.369, 17.527], [6.171, 6.099, 20.482], [2.61, 0.964, 22.68], [7.313, 10.049, 16.0], [3.256, 0.743, 16.131], [7.881, 3.62, 18.981], [2.613, 4.96, 24.265], [2.753, 1.017, 20.285], [6.115, 3.492, 22.87], [9.436, 0.923, 20.565], [4.364, 6.252, 24.631], [0.861, 2.374, 23.162], [4.377, 9.06, 24.691], [6.07, 1.073, 20.603], [0.875, 4.282, 17.07], [6.116, 4.962, 24.259], [7.871, 9.06, 24.689], [6.122, 8.744, 22.868], [0.883, 8.378, 19.135], [2.594, 3.969, 19.372], [9.614, 6.22, 22.684], [2.587, 5.751, 20.607], [6.27, 2.35, 19.076], [9.624, 10.213, 24.26], [9.625, 8.742, 22.876], [8.129, 1.333, 15.164], [4.493, 4.928, 20.61], [9.652, 4.678, 18.921], [0.876, 9.057, 24.697], [4.317, 2.242, 20.998], [0.668, 3.366, 19.212], [9.599, 0.666, 13.765], [7.866, 2.376, 23.158], [6.124, 10.21, 24.26], [7.589, 10.314, 20.238], [7.851, 4.913, 20.699], [6.118, 0.968, 22.677], [7.862, 6.253, 24.636], [7.871, 7.628, 23.164], [4.368, 1.001, 24.633], [2.612, 3.488, 22.879], [9.62, 0.967, 22.673], [2.607, 6.216, 22.681], [1.471, 1.538, 18.467], [9.598, 7.272, 18.954], [4.616, 10.203, 20.536], [4.01, 1.406, 18.568], [0.865, 6.249, 24.641], [2.622, 10.21, 24.265], [7.857, 2.187, 21.096], [9.613, 3.495, 22.871], [6.132, 7.776, 19.231], [6.222, 4.907, 18.784], [9.424, 2.141, 19.019], [3.111, 3.228, 14.278], [8.076, 8.609, 19.342], [5.855, 0.571, 16.75], [2.281, 9.644, 19.914], [5.988, 2.938, 15.138], [4.499, 4.175, 15.311], [2.545, 5.67, 15.321], [10.449, 9.474, 12.495], [2.45, 6.287, 11.656], [7.963, 7.436, 21.034], [9.326, 9.188, 14.713], [10.689, 8.146, 14.091], [4.9, 8.18, 12.449], [4.158, 8.548, 19.487], [6.063, 7.281, 13.801], [9.984, 9.659, 19.882], [1.42, 0.492, 16.773], [7.924, 0.208, 12.678], [0.931, 5.206, 15.619], [4.135, 9.356, 17.707], [4.091, 4.108, 17.153], [0.399, 1.002, 15.196], [0.867, 7.066, 12.657]]}, "run_times": ["melt and quench of 2 cells with the learned potential PET-MAD, 64 runs (170 atoms): 3,435 to 5,877 s each on 4 vCPUs (AMD EPYC, Intel Xeon).", "r²SCAN relaxation, 128 runs (170 atoms): 149 to 1,060 s each on 16 vCPUs (AMD EPYC, Intel Xeon).", "HSE06 single point, 3 runs (170 atoms): 478 to 799 s each on 16 vCPUs (AMD EPYC, Intel Xeon)."]}